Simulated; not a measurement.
{"material": "amorphous Bi₂₈Ti₇Te₆₅ oxide", "nominal_atomic_percent": {"Bi": 9.79, "O": 65.03, "Te": 22.73, "Ti": 2.45}, "how_its_cells_were_made": "The learned potential PET-MAD-S 1.6 cooled 6 melts of about 102 atoms (starting temperature 3400 to 4100 K) at 75 to 89 K/ps, with its pressure corrected to DFT's, to 45% of their starting temperature, and then to 300 K in a few ps. VASP, in r²SCAN+rVV10 without spin, then relaxed each glass's atoms and volume at 0 K. Springs kept the hot anions from pairing. So fast a quench leaves more disorder than a real glass has, and the composition may really crystallise or unmix.", "cell": "Number 3 of 6. One cell's values scatter about the glass's.", "atoms_in_the_cell": {"Bi": 10, "O": 65, "Te": 23, "Ti": 2}, "structure": {"method": "A learned potential's quench, last relaxed in r²SCAN+rVV10 by our DFT code.", "cubic_cell_side_angstrom": 11.722, "positions_angstrom": {"Bi": [[0.4, 2.3, 9.1], [4.4, 4.56, 2.8], [6.55, 1.69, 5.89], [5.2, 6.92, 5.98], [9.22, 6.87, 11.68], [0.97, 6.43, 5.75], [5.62, 8.02, 1.37], [0.29, 10.77, 3.68], [8.42, 4.94, 7.99], [7.44, 10.03, 7.2]], "O": [[5.21, 10.16, 0.96], [10.7, 4.4, 8.22], [3.13, 6.31, 2.04], [3.3, 5.12, 4.69], [9.65, 11.55, 3.21], [7.37, 9.09, 2.18], [2.82, 2.25, 11.33], [10.96, 2.73, 11.01], [2.87, 7.63, 6.65], [8.72, 3.46, 6.16], [9.41, 10.05, 0.36], [11.2, 8.23, 11.41], [8.05, 0.55, 10.44], [4.3, 3.78, 9.95], [0.18, 6.84, 3.21], [4.29, 8.47, 3.18], [6.03, 7.51, 7.96], [9.35, 6.38, 2.16], [8.37, 4.72, 0.15], [10.98, 5.6, 11.54], [6.57, 7.87, 10.75], [8.51, 9.86, 9.22], [10.11, 9.03, 2.8], [0.03, 11.1, 0.82], [5.86, 3.82, 4.56], [9.59, 6.49, 9.4], [1.13, 3.93, 1.04], [4.3, 10.26, 6.02], [11.44, 11.41, 5.68], [2.0, 7.63, 9.26], [1.89, 8.75, 1.59], [7.77, 0.51, 7.51], [7.23, 5.92, 5.77], [10.25, 2.56, 4.01], [6.84, 11.29, 5.3], [10.37, 1.1, 8.56], [4.49, 5.24, 7.29], [5.48, 2.4, 7.81], [0.6, 1.13, 2.92], [5.6, 5.29, 0.35], [5.31, 0.76, 11.69], [2.4, 11.02, 4.31], [9.22, 9.66, 6.16], [3.77, 8.48, 11.3], [6.37, 8.76, 5.16], [3.12, 2.55, 2.76], [11.68, 8.78, 5.31], [1.46, 9.68, 10.81], [8.24, 3.12, 9.02], [7.63, 0.22, 1.63], [6.31, 2.81, 1.46], [1.56, 10.0, 7.5], [1.71, 4.67, 6.88], [4.51, 1.03, 5.09], [11.37, 6.99, 7.36], [1.86, 1.94, 5.29], [1.48, 4.29, 9.96], [10.91, 4.94, 5.21], [1.06, 0.56, 10.31], [2.84, 11.54, 0.88], [2.75, 2.24, 8.14], [5.76, 10.62, 9.73], [7.59, 1.84, 3.76], [6.8, 5.36, 9.63], [6.13, 6.08, 3.24]], "Te": [[11.05, 9.87, 6.73], [10.15, 7.29, 3.59], [5.51, 6.78, 9.66], [5.86, 1.01, 1.78], [2.97, 0.21, 5.84], [11.19, 10.1, 11.0], [4.19, 10.81, 11.24], [2.89, 8.86, 8.07], [10.99, 3.95, 0.7], [9.09, 1.58, 2.73], [6.72, 4.02, 11.3], [7.45, 10.47, 10.64], [1.46, 2.67, 3.58], [11.4, 6.01, 8.99], [4.28, 2.0, 9.17], [7.33, 4.93, 4.17], [5.45, 10.24, 4.49], [10.54, 3.22, 5.81], [1.36, 0.92, 0.43], [2.52, 7.76, 3.06], [2.74, 4.13, 11.29], [1.93, 7.93, 11.36], [3.41, 4.02, 6.37]], "Ti": [[8.65, 1.36, 8.88], [8.79, 10.14, 2.06]]}}, "density": {"method": "The volume that VASP's r²SCAN+rVV10 gave after the learned potential's quench.", "known_error": "It was 4% from the measured density (root mean square) in 45 oxide glasses and dense films.", "g_per_cm3": 6.35}, "thermal_conductivity": {"method": "Calculated by the harmonic theory of Allen and Feldman, in r²SCAN+rVV10 without spin, by our plane-wave PAW DFT code. That relaxed the cell's atoms again at its volume, to 0.003 eV/Å, and found its force constants by perturbation theory, at 500 eV and Γ. They were interpolated to 4×4×4 wavevectors, with the long-ranged forces of the Born charges. A mode's diffusivity sums its couplings to the others by the heat flux, and we gave that sum's delta function a Gaussian's standard deviation of 0.85 meV, which is four spacings of the lower half of the modes. The modes have Bose–Einstein statistics, and the structure is frozen at every temperature. Anharmonicity, the long free paths of sound waves, any electrons' heat and a film's interfaces are left out.", "known_error": "It usually reads low, and it failed its check on films. For about 55 bulk oxide glasses at room temperature, it gave a median 0.8 of the measured value, and 0.65 to 1.1 for eight in ten. About a quarter of those were measured as diffusivities, which we multiplied by our own heat capacities. For 19 oxide and nitride films the median was 0.8 too, but that range was 0.5 to 1.6, and it predicted the changes between one laboratory's films no better than assuming none. In–Zn and In–Ga–Zn oxides read 0.45 to 0.75, and no oxide of Hf or Zr could be checked. Other temperatures are nearly unchecked, and the cold values can be much lower still, as Si₃N₄'s was at 100 K.", "at_300_k_w_per_m_k": 0.47, "along_x_y_and_z_at_300_k_w_per_m_k": [0.511, 0.464, 0.434], "by_temperature_w_per_m_k": {"100 K": 0.278, "150 K": 0.352, "200 K": 0.403, "250 K": 0.442, "300 K": 0.47, "400 K": 0.506, "500 K": 0.527, "600 K": 0.54}}, "dielectric_response": {"method": "Perturbation theory in r²SCAN+rVV10 by our DFT code, on a shifted 2×2×2 mesh, with the ions' part from the harmonic modes at Γ. One soft mode can dominate that part in a cell.", "known_error": "These weren't themselves checked against measurements. In 356 oxide cells both constants were a median 2% above those of a method in VASP, whose static constant erred by about 25% against measured oxides. That one was 1.6 to 1.8 times too high for five of nine films with much La or Zr, and only 0.4 to 0.6 of the four highest measured constants, those of Nb₂O₅, SrTa₂O₆, LaLuO₃ and a bismuth borate.", "electronic_dielectric_constant": 4.72, "static_dielectric_constant": 23.6, "mean_born_charges_e": {"Bi": 4.63, "O": -2.26, "Te": 3.96, "Ti": 4.6}}, "run_times": ["r²SCAN+rVV10 relaxation, perturbation theory with a field and Allen–Feldman sums in our DFT code (100 atoms): 783 s on 16 vCPUs (AMD EPYC)."]}